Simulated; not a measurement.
{"series": "Adatoms on Ta(110) with Ir in a quarter of its top layer", "what_changes": "the adatom", "about": "These values are gathered from the members' own records, and the series may have further members that aren't given here. A pair of members is compared in the methods that have both. The methods disagree on it if two put it in opposite orders, each by more than any stated margin, and it's otherwise too close to tell if one is within that margin. Signs are counted likewise. A percentage is null where the mean size is within the margin. Agreement between methods doesn't show that they're right.", "quantities": [{"quantity": "barrier for hopping, in the easiest direction, in eV", "methods_and_checks": ["Plane-wave PAW in the DFT code. Sites and paths were searched on a learned potential that was corrected to each member's first method, and were converged in every semilocal one, while any hybrid's values are single points. A barrier for hopping is the highest saddle on the lowest route that was found from the adatom's lowest site to a copy of it, less that site's energy. On flat faces, mostly of metals, r²SCAN+rVV10's barriers have a median error of 26% against 87 measurements, which misses our mark of 20%. No strained, capped, alloyed or partly covered metal was among them."], "members": [{"member": "Co", "note": "Its own record lists a doubt.", "r²SCAN+rVV10": 0.853, "PBEsol": 0.792, "RPBE": 0.683}, {"member": "Cu", "r²SCAN+rVV10": 0.525, "PBEsol": 0.534, "RPBE": 0.397}, {"member": "Mo", "r²SCAN+rVV10": 1.557, "PBEsol": 1.562, "RPBE": 1.45}, {"member": "Ru", "r²SCAN+rVV10": 0.888, "PBEsol": 0.911, "RPBE": 0.766}, {"member": "W", "r²SCAN+rVV10": 1.931, "PBEsol": 1.885, "RPBE": 1.758}], "agreement": {"margin": 0.02, "all methods": {"on_each_member's_sign": {"agree": 5, "disagree": 0}, "on_each_pair's_order": {"agree": 10, "disagree": 0}}, "PBEsol against r²SCAN+rVV10": {"on_each_member's_sign": {"agree": 5, "disagree": 0}, "on_each_pair's_order": {"agree": 10, "disagree": 0}, "mean_difference": -0.014, "mean_absolute_difference_as_percent_of_the_mean_size": 2.5, "mean_absolute_difference_in_changes_between_members_as_percent_of_their_mean_size": 6.3}, "RPBE against r²SCAN+rVV10": {"on_each_member's_sign": {"agree": 5, "disagree": 0}, "on_each_pair's_order": {"agree": 10, "disagree": 0}, "mean_difference": -0.14, "mean_absolute_difference_as_percent_of_the_mean_size": 12.2, "mean_absolute_difference_in_changes_between_members_as_percent_of_their_mean_size": 5.1}}}, {"quantity": "barrier for exchange with a surface atom, in eV", "methods_and_checks": ["Plane-wave PAW in the DFT code. Sites and paths were searched on a learned potential that was corrected to each member's first method, and were converged in every semilocal one, while any hybrid's values are single points. In an exchange the adatom takes a surface atom's place, and that atom becomes the adatom. On flat faces, mostly of metals, r²SCAN+rVV10's barriers have a median error of 26% against 87 measurements, which misses our mark of 20%. No strained, capped, alloyed or partly covered metal was among them."], "members": [{"member": "Co", "note": "Its own record lists a doubt.", "r²SCAN+rVV10": 1.0, "PBEsol": 0.638, "RPBE": 0.625}, {"member": "Mo", "r²SCAN+rVV10": 1.363, "PBEsol": 1.339, "RPBE": 1.176}, {"member": "Ru", "r²SCAN+rVV10": 0.801, "PBEsol": 0.833, "RPBE": 0.713}, {"member": "W", "r²SCAN+rVV10": 1.296, "PBEsol": 1.293, "RPBE": 1.125}], "agreement": {"margin": 0.02, "all methods": {"on_each_member's_sign": {"agree": 4, "disagree": 0}, "on_each_pair's_order": {"agree": 5, "disagree": 1}}, "PBEsol against r²SCAN+rVV10": {"on_each_member's_sign": {"agree": 4, "disagree": 0}, "on_each_pair's_order": {"agree": 5, "disagree": 1}, "mean_difference": -0.0893, "mean_absolute_difference_as_percent_of_the_mean_size": 9.4, "mean_absolute_difference_in_changes_between_members_as_percent_of_their_mean_size": 60.7}, "RPBE against r²SCAN+rVV10": {"on_each_member's_sign": {"agree": 4, "disagree": 0}, "on_each_pair's_order": {"agree": 5, "disagree": 1}, "mean_difference": -0.205, "mean_absolute_difference_as_percent_of_the_mean_size": 18.4, "mean_absolute_difference_in_changes_between_members_as_percent_of_their_mean_size": 44.2}}}, {"quantity": "adsorption energy, in eV", "methods_and_checks": ["Plane-wave PAW in the DFT code. Sites and paths were searched on a learned potential that was corrected to each member's first method, and were converged in every semilocal one, while any hybrid's values are single points. An adsorption energy is from the clean slab and the free atom, and is negative where the atom binds. Against 26 measured adsorption energies of metal atoms, nearly all on metals, r²SCAN+rVV10's median error is 26% (0.53 eV; always guessing the measured median gives 15%), and it binds too strongly in 21. That misses our mark of 10%."], "members": [{"member": "Co", "note": "Its own record lists a doubt.", "r²SCAN+rVV10": -4.476, "PBEsol": -5.218, "RPBE": -4.004}, {"member": "Cu", "r²SCAN+rVV10": -3.925, "PBEsol": -3.86, "RPBE": -3.052}, {"member": "Mo", "r²SCAN+rVV10": -4.884, "PBEsol": -5.889, "RPBE": -4.685}, {"member": "Ru", "r²SCAN+rVV10": -6.302, "PBEsol": -7.189, "RPBE": -5.788}, {"member": "W", "r²SCAN+rVV10": -6.601, "PBEsol": -7.366, "RPBE": -6.124}], "agreement": {"margin": 0.02, "all methods": {"on_each_member's_sign": {"agree": 5, "disagree": 0}, "on_each_pair's_order": {"agree": 10, "disagree": 0}}, "PBEsol against r²SCAN+rVV10": {"on_each_member's_sign": {"agree": 5, "disagree": 0}, "on_each_pair's_order": {"agree": 10, "disagree": 0}, "mean_difference": -0.667, "mean_absolute_difference_as_percent_of_the_mean_size": 13.2, "mean_absolute_difference_in_changes_between_members_as_percent_of_their_mean_size": 31.8}, "RPBE against r²SCAN+rVV10": {"on_each_member's_sign": {"agree": 5, "disagree": 0}, "on_each_pair's_order": {"agree": 10, "disagree": 0}, "mean_difference": 0.507, "mean_absolute_difference_as_percent_of_the_mean_size": 9.7, "mean_absolute_difference_in_changes_between_members_as_percent_of_their_mean_size": 19.4}}}]}